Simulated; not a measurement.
{"formula": "LaHgTc2O8", "space_group": "P-3m1", "property": "magnetic ground state among collinear orders", "method": {"name": "r²SCAN+rVV10", "program": "dft", "known_error": "On oxides and halides that come out as metals without a U in our tests, it told rightly whether a magnet has a net moment or is an antiferromagnet in 25 of 44, and gave moments to 32 of 38 that have no magnetic order. Its competing phases and elements may have used any of our builds. Put on one zero, their energies agreed within 0.13 meV per atom in nine of ten, but about one magnetic run in fifty ended in another state."}, "notes": ["The moments are spins alone, and a site's is that within a sphere whose radius is about 0.4 of its atom's shortest bond.", "A label such as O1 counts that element's sites, in the structure's order.", "The values with spin–orbit coupling rest on a further run, with no atom moved and the spins started along c. All the others leave it out.", "The polarisation is averaged over about 0.1 eV.", "This is the lowest state found from 16 collinear starts. The list's distances and energies, per Tc, are from rougher runs with fewer k-points, on the structure relaxed from parallel spins.", "Without a U, r²SCAN+rVV10 can turn an insulating oxide or halide with moments into a metal.", "r²SCAN+rVV10 can give a metal moments that are too large, or that the real one lacks, and can choose the wrong order."], "caution": "Some of these results are doubtful; see the notes after them.", "structure": {"cell": {"a": 6.416, "c": 7.077}, "sites": [["La", "1a", 0, 0, 0], ["Hg", "1b", 0, 0, 0.5], ["Tc", "2d", "1/3", "2/3", 0.2578], ["O", "2d", "1/3", "2/3", 0.4974], ["O", "6i", 0.1858, 0.8142, 0.1722]], "relaxed_in": "r²SCAN+rVV10", "starting_structure": "a calculated one from the Alexandria database"}, "values": {"magnetic_order": "ferromagnetic", "kind_of_order_is_decided_in_this_method": true, "net_moment_μB_per_formula_unit": 1.0, "magnetisation_T": 0.046, "site_moments_μB": {"Tc": 0.2, "O1": 0.04}, "spin_polarisation_at_fermi_level_percent": 97, "whole_band_gap_of_the_insulating_spin_eV": 2.08, "with_spin_orbit": {"sizes_of_spin_moments_μB": {"Tc": 0.2}, "net_spin_moment_μB_per_formula_unit": 1.0}, "without_it_on_the_same_k_points": {"sizes_of_spin_moments_μB": {"Tc": 0.2}, "net_spin_moment_μB_per_formula_unit": 1.0}, "list_of_orders": [{"order": "parallel spins", "energy_meV_per_magnetic_atom": 0}, {"order": "spins opposed in all of the Tc–Tc pairs at 5.05 Å", "energy_meV_per_magnetic_atom": 7.6}, {"order": "no moments", "energy_meV_per_magnetic_atom": 18.2}]}, "ground_state": {"method": "r²SCAN+rVV10", "program": "dft", "energy_above_hull_meV_per_atom": 138}, "notes_on_the_results": {"notes": ["By their coarse meshes of k-points, the list's energies can be several meV off.", "The crystal's strongest bonds, judged by their lengths, formed layers before its relaxation, and now form a three-dimensional network.", "The Tc ions lie on a symmetry axis and, by a rough count from the net moment, may have their d level partly filled. Uniform strains that split it led to no clearly lower state, but no run started from a Jahn–Teller distortion that alternates from ion to ion. So r²SCAN+rVV10 could have missed a gap that needs such a distortion, or an order of the orbitals or charges.", "The ground state's Fermi level lies about 0.4 eV above a gap of about 1.6 eV, with 1 electron between them for every 12 atoms. It is a half-metal, with its gap in the minority spin."]}}